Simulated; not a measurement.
{"formula": "Sr2Ga3Al5", "space_group": "P-4m2", "property": "relaxed structure and formation energy", "method": {"name": "r²SCAN", "program": "dft", "known_error": "On alloys and other crystals with few anions or none in our tests, it missed measured formation enthalpies by 0.05 eV per atom and volumes by 1.5% on average. Its competing phases and elements may have used any of our builds. Put on one zero, their energies agreed within 0.13 meV per atom in nine of ten, but about one magnetic run in fifty ended in another state."}, "notes": ["A learned potential took the relaxation's first steps, and DFT finished it. No distortion of lower symmetry was looked for, except any that an order of spins or orbitals brings, so the crystal may be unstable against one.", "The hull is built from a list of measured and predicted phases of these elements, in the same method. Most of those were relaxed by a learned potential and then loosely by DFT, which in a few left the potential's cell as it was.", "The states at the Fermi level are averaged over about 0.1 eV.", "A label such as Ga1 counts that element's sites, in the structure's order.", "The formation energy is relative to fcc Sr (ferromagnetic in r²SCAN, unlike the real metal; the moments lower that metal by about 8 meV per Sr atom), α-Ga and fcc Al."], "structure": {"cell": {"a": 4.419, "c": 11.007}, "sites": [["Sr", "2g", 0, 0.5, 0.2451], ["Ga", "1a", 0, 0, 0], ["Ga", "2g", 0, 0.5, 0.8691], ["Al", "1b", 0.5, 0.5, 0], ["Al", "1c", 0.5, 0.5, 0.5], ["Al", "1d", 0, 0, 0.5], ["Al", "2g", 0, 0.5, 0.6369]], "relaxed_in": "r²SCAN", "before_relaxation": {"source": "a calculated one from the Alexandria database", "space_group": "P-4m2", "cell": {"a": 4.436, "c": 11.141}, "sites": [["Sr", "2g", 0, 0.5, 0.2474], ["Ga", "1a", 0, 0, 0], ["Ga", "2g", 0, 0.5, 0.8677], ["Al", "1b", 0.5, 0.5, 0], ["Al", "1c", 0.5, 0.5, 0.5], ["Al", "1d", 0, 0, 0.5], ["Al", "2g", 0, 0.5, 0.6355]]}}, "values": {"formation_energy_eV_per_atom": -0.358, "energy_above_hull_meV_per_atom": 34, "cohesive_energy_eV_per_atom": 3.37, "band_gap_eV": 0.0, "states_at_fermi_level_per_eV_per_atom": 0.24, "unenhanced_sommerfeld_coefficient_mJ_per_K2_per_mol_of_atoms": 0.56, "density_g_per_cm3": 4.01, "volume_Å3_per_atom": 21.5, "magnetic_order": "none", "dimensions_of_bonding": 3, "is_polar": false, "nearest_neighbours_Å": {"Ga–Al": 2.56, "Ga–Ga": 2.64, "Al–Al": 2.67, "Sr–Ga": 3.37}, "neighbours": {"Sr": "6 Ga (4 at 3.37 and 2 at 3.49 Å) and 10 Al (4 at 3.38, 2 at 3.49 and 4 at 3.57 Å)", "Ga1": "4 Ga at 2.64 Å, 4 Al at 3.13 Å and 4 Sr at 3.49 Å [distorted cuboctahedron]", "Ga2": "3 Al (1 at 2.56 and 2 at 2.64 Å), 2 Ga at 2.64 Å and 4 Sr at 3.37 Å", "Al1": "8 Ga (4 at 2.64 and 4 at 3.13 Å) and 4 Sr at 3.49 Å [distorted cuboctahedron]", "Al2 and Al3": "8 Al (4 at 2.67 and 4 at 3.13 Å) and 4 Sr at 3.57 Å [distorted cuboctahedron]", "Al4": "1 Ga at 2.56 Å, 4 Al at 2.67 Å and 4 Sr at 3.38 Å"}, "lowest_mixture_of_other_formulas": [{"formula": "SrGaAl3", "space_group": "I4mm", "share_of_atoms": 0.5, "formation_energy_eV_per_atom": -0.352, "structure_is_from": "Alexandria"}, {"formula": "SrGa2Al2", "space_group": "I4/mmm", "share_of_atoms": 0.5, "formation_energy_eV_per_atom": -0.433, "structure_is_from": "the Materials Project"}], "energy_above_that_mixture_meV_per_atom": 34}, "notes_on_the_results": {"notes": ["Another structure of this formula, one from Alexandria in space group Ibam, lies 22 meV per atom below the crystal. That structure has a formation energy of −0.380 eV per atom and 21.4 Å³ per atom, and is listed with 20 atoms in its primitive cell. On its own mesh of k-points, that structure's gap is zero in r²SCAN.", "No moments survive from a start with parallel spins.", "It has no gap, as the valence and conduction bands overlap, by at least 0.66 eV."]}, "run_times": {"relaxation_and_ground_state": ["The learned potential PET-MAD, first guess at the structure, which DFT may not use (10 atoms): 12 s on 4 vCPUs (AMD EPYC).", "r²SCAN single point, 4 runs (10 atoms): from 7 s (144 k-points, light settings) to 17 s (384 k-points) on 4 vCPUs, summing to 51 s.", "r²SCAN relaxation (10 atoms, 196 k-points, 6 steps): 9 s on 16 vCPUs (Intel Xeon).", "r²SCAN single point with band energies, 2 runs (10 atoms, 200 k-points): 10 s (bands at 121 k-points) and 13 s (bands at 335 k-points) on 16 vCPUs (AMD EPYC).", "r²SCAN single point with band energies, 2 runs (10 atoms, 200 k-points): 16 s (bands at 31 k-points) and 20 s (bands at 38 k-points) on 4 vCPUs (Intel Xeon).", "Together these used 15 vCPU-minutes."]}}